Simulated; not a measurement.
{"formula": "Na7Co2O6", "space_group": "Cc", "property": "Bader charges", "method": {"name": "r²SCAN+U (U = 2.3 eV on Co), with Bader's analysis of the density", "program": "our DFT code", "known_error": "In our tests on over 100 crystals, our DFT code's and VASP's mean charges of an element differed by 0.01 e in the median, and by about 0.3 e at most, in perchlorates, where our DFT code's match a calculation with all the electrons."}, "notes": ["Sites are numbered by element in the order of the structure's list, and are given only where an element's atoms differ by 0.05 e or more.", "A Bader charge is not an oxidation state: in a salt it's usually smaller, and in an alloy it also counts how the atoms share the space.", "Our own script averages the atoms' charges, and gives any maximum of the density on a bond between two like atoms of a non-metal or metalloid to those atoms.", "The remaining notes are on the crystal's structure and ground state.", "In our tests on oxides, the gap in r²SCAN with a U missed measured ones by 0.5 eV on average, and was about as often too wide as too narrow.", "r²SCAN+U can choose the wrong magnetic order, or give one to a crystal that really has none.", "With a U, an order of the d orbitals can distort a crystal far more than it really does."], "values": {"mean_charges_e": {"Na": 0.85, "Co": 1.17, "O": -1.39}, "charges_of_unlike_sites_e": {"Co1": 1.0, "Co2": 1.34, "O1": -1.45, "O2": -1.46, "O3": -1.43, "O4": -1.34, "O5": -1.33, "O6": -1.3}, "mean_basin_volumes_Å3": {"Na": 9.0, "Co": 15.8, "O": 19.6}}, "structure": {"cell": {"a": 14.459, "b": 5.753, "c": 10.585, "beta": 105.13}, "sites": [["Na", "4a", 0, 0.0324, 0], ["Na", "4a", 0.0499, 0.4597, 0.3904], ["Na", "4a", 0.1027, 0.0993, 0.7853], ["Na", "4a", 0.205, 0.1276, 0.5387], ["Na", "4a", 0.2639, 0.4316, 0.943], ["Na", "4a", 0.3257, 0.1394, 0.3439], ["Na", "4a", 0.4369, 0.0944, 0.0955], ["Co", "4a", 0.143, 0.3868, 0.1564], ["Co", "4a", 0.3893, 0.3858, 0.7317], ["O", "4a", 0.09, 0.3178, 0.6037], ["O", "4a", 0.1438, 0.234, 0.9979], ["O", "4a", 0.1732, 0.264, 0.3207], ["O", "4a", 0.3649, 0.2704, 0.5702], ["O", "4a", 0.3855, 0.2264, 0.8747], ["O", "4a", 0.4376, 0.3318, 0.2693]], "relaxed_in": "r²SCAN+U (U = 2.3 eV on Co)", "starting_structure": "a measured one from the Crystallography Open Database"}, "ground_state": {"method": "r²SCAN+U", "program": "our DFT code", "energy_above_hull_meV_per_atom": 5, "magnetic_order": "ferrimagnetic"}, "notes_on_the_results": {"notes": ["The remaining notes are on the crystal's structure and ground state.", "The crystal's relaxation began in space group C2/c with 30 atoms in the primitive cell, and didn't keep that symmetry."]}, "run_times": {"this_property": ["Our DFT code, r²SCAN+U single point with Bader charges (30 atoms, 108 k-points, spin-polarised): 2.6 min on 16 vCPUs (AMD EPYC)."]}}